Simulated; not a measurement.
{"formula": "IrAs3", "space_group": "Im-3", "property": "a first look at the mean thermal expansion and, from orthorhombic up, each axis's", "method": {"name": "quasi-harmonic phonons in a learned potential, starting from the crystal as relaxed in r²SCAN", "program": "the learned potential PET-OMAD", "settings": {"potential": "PET-OMAD"}, "run_in": "PET-OMAD", "by_quantity": ["bulk modulus: PET-OMAD, Reuss's bound at 300 K, on a structure that the potential relaxed and DFT didn't", "Grüneisen parameter, linear thermal expansion: PET-OMAD, quasi-harmonic to first order, on a structure that the potential relaxed and DFT didn't, at 300 K", "heat capacity: PET-OMAD, quasi-harmonic to first order, at constant pressure, on a structure that the potential relaxed and DFT didn't, at 300 K", "mean linear thermal expansion: PET-OMAD, quasi-harmonic to first order, on a structure that the potential relaxed and DFT didn't"], "in_general": "The potential, not DFT, relaxes the crystal, whose phonons are calculated with it pulled and pushed. Grüneisen's relation gives the expansion, at the volume of 0 K. A potential's phonons can change erratically with strain. Which axis expands most is often wrong. The potential gives the forces and stresses. Our own scripts relax the crystal and take its compliance and force constants by finite differences, phonopy interpolates those, and the scripts sum over the modes.", "caveats": ["This first-order formula was chosen here over the full quasi-harmonic one because it matched measured expansions better, and this crystal may have been among those compared."]}, "structure": {"cell": {"a": 8.514}, "sites": [["Ir", "8c", 0.25, 0.25, 0.25], ["As", "24g", 0, 0.1451, 0.3479]], "relaxed_in": "r²SCAN", "starting_structure": "a measured one from the Crystallography Open Database"}, "values": {"mean_linear_thermal_expansion_at_300_K_by_a_learned_potential_in_10⁻⁶/K": 6.5, "mean_linear_thermal_expansion_from_300_to_1000_K_by_a_learned_potential_in_10⁻⁶/K": 6.9, "mean_Grüneisen_parameter_at_300_K_by_a_learned_potential": 1.24, "thermal_pressure_coefficient_at_300_K_by_a_learned_potential_in_MPa/K": 2.47, "Reuss_bulk_modulus_at_300_K_by_a_learned_potential_in_GPa": "125.5 (and 129.1 at 0 K without vibrations)", "heat_capacity_at_constant_pressure_at_300_K_by_a_learned_potential_in_J/(K·mol_of_atoms)": 23.3, "thermal_expansion_along_a_at_300_K_by_a_learned_potential_in_10⁻⁶/K": 6.5, "thermal_expansion_along_b_at_300_K_by_a_learned_potential_in_10⁻⁶/K": 6.5, "thermal_expansion_along_c_at_300_K_by_a_learned_potential_in_10⁻⁶/K": 6.5}, "notes_on_the_results": {"notes": ["Thermal expansion, quasi-harmonic to first order, in the learned potential PET-OMAD, which learned PBEsol. The potential itself relaxed the crystal, to 19.20 Å³ per atom, and every value here is for that structure, which DFT didn't relax. The phonons are on a dense mesh, with the crystal pulled and pushed a little. It leaves out electrons, spins, defects, melting and other changes of phase, and any anharmonicity beyond the modes' shift with strain.", "At 300 K the mean linear coefficient is 6.5 × 10⁻⁶/K. The mean coefficient is 3.4 at 100 K, 5.8 at 200 K, 6.7 at 400 K, 6.9 at 500 K, 7.0 at 700 K, 7.0 at 1000 K and 7.1 at 1300 K, and averages 6.9 from 300 to 1000 K. The modes and the stiffness are kept as at 0 K, so a real crystal's coefficient usually rises further when hot.", "At 300 K the coefficient is the mean Grüneisen parameter, 1.24, times the heat capacity, 1.99 J/(K cm³), over three times the bulk modulus, 127.4 GPa by Reuss's bound, all at the volume that zero-point motion gives at 0 K. The first two multiply to the thermal pressure coefficient, by which the pressure rises at fixed volume: 2.47 MPa/K.", "The lowest third of the modes, at 114 cm⁻¹ on average and with 57% of their kinetic energy on As, have a Grüneisen parameter of 0.54, and add 1.0 × 10⁻⁶/K to the mean coefficient. For the middle third (199 cm⁻¹, 79% on As) those are 1.44 and 2.5, and for the highest (264 cm⁻¹, 89% on As) 1.80 and 3.0.", "Zero-point motion changes the static crystal's volume by +0.33%, and warming to 300 K by a further +0.37%. That takes the bulk modulus from the static crystal's 129.1 GPa to 125.5. The heat capacity at 300 K is 23.1 J/(K·mol of atoms) at constant volume, and 23.3 at constant pressure."]}, "run_times": {"this_calculation": ["The learned potential PET-OMAD, relaxation (16 atoms): 15 s on 4 vCPUs (AMD EPYC).", "The learned potential PET-OMAD, relaxation, and quasi-harmonic phonons in supercells (16-atom unit cell): 2.5 min on 4 vCPUs (AMD EPYC).", "Together these used 11 vCPU-minutes."]}}